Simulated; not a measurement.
{"formula": "Li2Co3F8", "space_group": "C2/m", "property": "band gap", "method": {"name": "HSE06, without phonons or spin–orbit coupling", "program": "dft", "known_error": "In our tests on 44 magnetic insulators of 3d metals, HSE06 missed the measured gap, mostly an edge of absorption, by 0.7 eV on average, and was usually too wide."}, "notes": ["Excitations within a partly filled d shell can absorb light far below this gap.", "Coordinates of k are in the reciprocal axes of the conventional cell.", "The remaining notes are on the crystal's structure and ground state.", "r²SCAN+U can choose the wrong magnetic order, or give one to a crystal that really has none."], "caution": "The crystal's structure or ground state is in some doubt; see the notes after the results.", "values": {"band_gap_eV": 4.76, "gap_type": "direct", "valence_top_at": "zone-boundary point k = (1, 0, −0.5)", "conduction_bottom_at": "zone-boundary point k = (1, 0, −0.5)", "least_direct_gap_eV": 4.76, "sizes_of_the_largest_moments_within_atomic_spheres_μB": {"Co": 2.64}}, "structure": {"cell": {"a": 9.558, "b": 5.981, "c": 5.296, "beta": 98.62}, "sites": [["Li", "4i", 0.3025, 0, 0.9373], ["Co", "2a", 0, 0, 0], ["Co", "4h", 0, 0.2563, 0.5], ["F", "4i", 0.1072, 0, 0.3588], ["F", "4i", 0.393, 0, 0.6482], ["F", "8j", 0.1235, 0.2334, 0.8582]], "relaxed_in": "r²SCAN+U (U = 2.3 eV on Co)", "starting_structure": "a calculated one from the Alexandria database"}, "ground_state": {"method": "r²SCAN+U", "program": "dft", "energy_above_hull_meV_per_atom": 60, "band_gap_eV": 3.74, "magnetic_order": "ferromagnetic", "kind_of_order_is_decided_in_this_method": false}, "notes_on_the_results": {"notes": ["Both edges belong to the minority spin.", "The valence bands are as high at the zone-boundary point k = (0.5, 0.5, 0), to within 0.01 eV.", "The remaining notes are on the crystal's structure and ground state.", "The magnetic order is undecided, since the lowest states are too close to rank with confidence."]}, "run_times": {"this_property": ["HSE06 single point with band energies (13 atoms, 48 k-points, bands at 4 k-points, spin-polarised): 56 s on 16 vCPUs (Intel Xeon)."]}}